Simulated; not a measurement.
{"formula": "Rb2GeBr5Cl", "space_group": "I4mm", "property": "refractive index and optical absorption", "method": {"name": "r²SCAN+rVV10 by independent particles, moved to HSE06's gap, without excitons, local fields, phonons or spin–orbit coupling", "program": "dft", "known_error": "In our tests on 54 crystals with direct gaps over 1.2 eV, it missed the refractive index measured below the gap by 3% on average, while Abbe numbers were about a quarter too high, and absorption near the edge was often only half the measured."}, "notes": ["The onsets share the error of HSE06's gap. In our tests on 31 oxides and halides of Zn, Cd, Ga, In, Ge, Sn or Sb, HSE06's gap was nearly always narrower than the measured one, by 0.55 eV on average."], "caution": "Some of these results are doubtful; see the notes after them.", "structure": {"cell": {"a": 7.309, "c": 10.26}, "sites": [["Rb", "4b", 0, 0.5, 0], ["Ge", "2a", 0, 0, 0.2483], ["Br", "2a", 0, 0, 0.4913], ["Br", "8c", 0.2407, 0.2407, 0.2493], ["Cl", "2a", 0, 0, 0.0227]], "relaxed_in": "r²SCAN+rVV10", "starting_structure": "a calculated one from the Alexandria database"}, "values": {"refractive_index_at_long_wavelengths": 1.92, "electronic_permittivity": 3.67, "refractive_index_at_589_nm": 2.03, "refractive_index_at_589_nm_by_polarisation": {"across c": 2.04, "along c": 2.01}, "birefringence_at_long_wavelengths": 0.03, "birefringence_at_589_nm": 0.028, "abbe_number": null, "onset_of_direct_absorption_at_1_per_μm_eV": 2.36, "onset_above_band_gap_eV": 0.64, "onset_of_direct_absorption_at_10_per_μm_eV": 3.17, "direct_absorption_at_589_nm_per_μm": 0.3, "efficiency_of_an_ideal_solar_cell_0.5_μm_thick_by_direct_absorption_percent": 13.5}, "ground_state": {"method": "r²SCAN+rVV10", "program": "dft", "energy_above_hull_meV_per_atom": 4, "magnetic_order": "none"}, "notes_on_the_results": {"notes": ["Every transition is moved up by 0.74 eV, which makes the least direct gap 1.73 eV, as in HSE06. That is also its band gap.", "The transition across r²SCAN+rVV10's least direct gap, at Γ, is forbidden or nearly so: its Kane energy 2|p|²/m is under 0.01 eV. The first transition at that point whose mean Kane energy is 1 eV or more lies 0.64 eV higher.", "Direct absorption that is under 1 per μm, but can still matter in a thick piece, begins at the least direct gap of 1.73 eV.", "The polarisations' onsets lie close together: their spread, from where one reaches 1 per μm to where all do, is 0.05 eV.", "Up to 9 eV, the mean ε₂, smoothed by 0.1 eV, has peaks of 1.2 at 3.2 eV and 4.5 at 6.5 eV.", "Light of 589 nm lies above the direct gap, so the index there is the real part of a complex one, which we haven't tested and which can change fast with the wavelength. The mean index rises by 0.1098 from 656 to 486 nm, for an Abbe number of 9.4, which doesn't count, since the crystal absorbs at or near those wavelengths.", "Sunlight (AM1.5G) offers 21.7 mA/cm² above the band gap of 1.73 eV, of which a film 500 nm thick on a mirror, with no reflection at its front, absorbs 10.4. With only the radiative loss of a perfect absorber with that gap, a film's efficiency would be 13.5%.", "Spin–orbit coupling, which is left out, narrows the band gap by 0.06 eV, and may move the onsets by as much.", "The remaining notes are on the crystal's structure and ground state.", "At its size, the gap in r²SCAN+rVV10 is typically 20 to 40% too narrow, by our tests, and can be under half the real one."]}, "run_times": {"this_property": ["HSE06 single point with band energies (9 atoms, 75 k-points, bands at 6 k-points): 53 s on 16 vCPUs (Intel Xeon).", "r²SCAN+rVV10 single point with independent-particle optics (9 atoms, 5×5×5 k-mesh, 86 bands, k·p interpolation between the k-points): 33 s on 4 vCPUs (Intel Xeon).", "r²SCAN+rVV10 single point with independent-particle optics (9 atoms, 5×5×5 k-mesh, 1 k-point for the optics, 15 empty bands): 40 s on 4 vCPUs (Intel Xeon).", "Together these used 19 vCPU-minutes."]}}